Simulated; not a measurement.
{"material": "Ta(110) on Ga-ended Ti₂GaC(0001) (211 MAX structure)", "family": "metal films on conducting carbides and nitrides", "design": {"metal": "Ta(110)", "substrate": "Ti2GaC(0001):Ga"}, "interface": "Ta(110) on Ga-ended Ti₂GaC(0001) (211 MAX structure)", "metal_structure": "bcc", "model": "A clean film on a clean face, at 0 K. It is strained to a common cell with at least six of its atoms to a layer, and never to a smaller one or a multiple of that, even where the two lattices match, so it usually meets the face at many different sites. The work of adhesion is the work to part them, or twice the metal's surface energy if that is less. The contact angle follows from it by the Young–Dupré equation.", "method": "r²SCAN+rVV10 with PAW at 450 eV, in the DFT code. The learned potential PET-MAD searched for the face's reconstruction and the film's placing, and DFT relaxed the lowest that it found, with the ceramic's lower half held and the film's outer layers rigid. There is no dipole correction. Each material's crystal and surface energy, and an insulator's band edges, were calculated once beforehand, and aren't among this design's timed runs.", "check_against_measurements": {"summary": "The work of adhesion was compared with published wetting, mostly read at second hand (Samsonov 1980, Xiao 1996, Nicholas 1998, Frage 2002, and others). Nearly all is of liquid drops, whose works were divided by 0.78, the median ratio of the liquids' measured tensions to the calculated surface energies. Only six pairs on these crystals were scored, too few for a verdict. Changes between Ag, Cu, Co and Ni on TiN were 0.89 J/m² off, against 1.68 for predicting none. The one change of substrate was 2.7 J/m² off, against a single doubtful angle for Co on ZrN, so the least change is supported only for a change of metal. On TiN and TiC, Ag, Cu, Co and Sn came out 0.5 to 1.2 J/m² too high. Pairs that reacted in the laboratory or were disputed were left out, though some are allowed here, such as Co on TiC. The angle was not scored, and the height is unchecked. Those six are all on the rock salt structure. Two that were found later, Cu on Mo₂C and Ag on Ti₂SnC, were missed by 0.1 and 0.2 J/m². The second was calculated to wet fully, so its value is just twice silver's surface energy. The other structures are unchecked, as are films of Sb, Bi and compounds.", "properties": {"work of adhesion": {"bar": "missed, with an error in a change of 1.30 J/m² where at most 0.45 was allowed, on 4 independent changes where 8 were needed", "least_change_taken_as_resolved": "1.5 J/m²"}}}, "warnings": ["This face's ending names its highest atoms, or an ionic crystal's highest cation, which needn't make up its whole outer plane."], "work_of_adhesion_J_per_m2": 4.28, "work_to_part_J_per_m2": 4.28, "work_to_part_before_sides_relax_J_per_m2": 4.41, "work_to_part_by_PET_MAD_J_per_m2": 3.84, "given_back_as_sides_relax_J_per_m2": {"film": 0.06, "ceramic": 0.07}, "contact_angle_degrees": 60, "metal_surface_energy_J_per_m2": 2.86, "ceramic_surface_energy_mean_of_both_faces_J_per_m2": 2.48, "first_layer_above_highest_ceramic_atom_angstrom": 2.22, "first_layer_to_nearest_ceramic_atom": {"Ta–Ti": {"least_angstrom": 4.43, "mean_angstrom": 4.51, "film_atoms": 11, "film_atoms_near_the_least": 11, "near_means_within_angstrom": 0.35}, "Ta–C": {"least_angstrom": 5.6, "mean_angstrom": 5.7, "film_atoms": 11, "film_atoms_near_the_least": 11, "near_means_within_angstrom": 0.35}, "Ta–Ga": {"least_angstrom": 2.7, "mean_angstrom": 2.74, "film_atoms": 11, "film_atoms_near_the_least": 11, "near_means_within_angstrom": 0.35}}, "in_the_top_angstrom_of_a_cell_of_the_bare_face": "1 Ga", "area_angstrom2": 81.2, "film_principal_strains": [-0.0098, -0.0298], "angle_as_laid_between_film_shortest_in_plane_bond_and_face_shortest_repeat_degrees": 0.0, "k_mesh": [5, 2, 1], "crystals": ["Ti₂GaC is indexed in P63/mmc, with a = 3.061 Å, c = 13.313 Å, as DFT relaxed it. It started from the Materials Project's entry mp-12537, which PET-MAD relaxed first."], "structure_relaxed_by_PET_MAD": {"cell_angstrom": [[0.0, 5.302, 0.0], [-15.306, 0.0, 0.0], [0.0, 0.0, 31.512]], "elements": ["Ti", "Ti", "Ti", "Ti", "Ti", "Ti", "Ti", "Ti", "Ti", "Ti", "C", "C", "C", "C", "C", "C", "C", "C", "C", "C", "Ti", "Ti", "Ti", "Ti", "Ti", "Ti", "Ti", "Ti", "Ti", "Ti", "Ga", "Ga", "Ga", "Ga", "Ga", "Ga", "Ga", "Ga", "Ga", "Ga", "Ti", "Ti", "Ti", "Ti", "Ti", "Ti", "Ti", "Ti", "Ti", "Ti", "C", "C", "C", "C", "C", "C", "C", "C", "C", "C", "Ti", "Ti", "Ti", "Ti", "Ti", "Ti", "Ti", "Ti", "Ti", "Ti", "Ga", "Ga", "Ga", "Ga", "Ga", "Ga", "Ga", "Ga", "Ga", "Ga", "Ta", "Ta", "Ta", "Ta", "Ta", "Ta", "Ta", "Ta", "Ta", "Ta", "Ta", "Ta", "Ta", "Ta", "Ta", "Ta", "Ta", "Ta", "Ta", "Ta", "Ta", "Ta", "Ta", "Ta", "Ta", "Ta", "Ta", "Ta", "Ta", "Ta", "Ta", "Ta", "Ta", "Ta", "Ta", "Ta", "Ta", "Ta", "Ta", "Ta", "Ta", "Ta", "Ta", "Ta"], "positions_angstrom": [[-10.715, 0.883, 5.5], [-12.245, 3.534, 5.5], [-7.654, 0.883, 5.5], [-9.184, 3.534, 5.5], [-4.592, 0.883, 5.5], [-6.123, 3.534, 5.5], [-1.531, 0.883, 5.5], [-3.062, 3.534, 5.5], [-13.776, 0.883, 5.5], [-0.001, 3.534, 5.5], [-12.246, 5.302, 6.615], [-13.776, 2.651, 6.615], [-9.185, 5.302, 6.615], [-10.715, 2.651, 6.615], [-6.124, 5.302, 6.615], [-7.654, 2.651, 6.615], [-3.062, 5.302, 6.615], [-4.593, 2.651, 6.615], [-0.001, 5.302, 6.615], [-1.532, 2.651, 6.615], [-12.246, 1.767, 7.781], [-13.776, 4.418, 7.781], [-9.185, 1.767, 7.781], [-10.715, 4.418, 7.781], [-6.124, 1.767, 7.781], [-7.654, 4.418, 7.781], [-3.062, 1.767, 7.781], [-4.593, 4.418, 7.781], [-0.001, 1.767, 7.781], [-1.532, 4.418, 7.781], [-10.714, 0.884, 9.956], [-12.245, 3.535, 9.956], [-7.653, 0.884, 9.956], [-9.184, 3.535, 9.956], [-4.592, 0.884, 9.956], [-6.122, 3.535, 9.956], [-1.531, 0.884, 9.956], [-3.061, 3.535, 9.956], [-13.775, 0.884, 9.956], [0.0, 3.535, 9.956], [-12.232, 1.758, 12.155], [-13.761, 4.428, 12.136], [-9.184, 1.734, 12.162], [-10.71, 4.389, 12.167], [-6.123, 1.755, 12.146], [-7.652, 4.392, 12.154], [-3.066, 1.788, 12.128], [-4.595, 4.424, 12.138], [0.005, 1.796, 12.12], [-1.536, 4.448, 12.119], [-12.241, 5.283, 13.304], [-13.772, 2.67, 13.281], [-9.178, 5.256, 13.313], [-10.714, 2.616, 13.322], [-6.115, 5.286, 13.294], [-7.644, 2.614, 13.303], [-3.06, 5.328, 13.272], [-4.587, 2.657, 13.283], [-0.005, 5.336, 13.249], [-1.534, 2.685, 13.256], [-10.71, 0.838, 14.458], [-12.256, 3.515, 14.469], [-7.637, 0.838, 14.445], [-9.163, 3.475, 14.454], [-4.578, 0.897, 14.432], [-6.106, 3.518, 14.44], [-1.525, 0.936, 14.408], [-3.052, 3.57, 14.417], [-13.79, 0.91, 14.403], [-15.319, 3.591, 14.392], [-12.341, 1.456, 16.621], [-14.084, 4.64, 16.597], [-9.145, 1.483, 16.677], [-10.674, 3.981, 16.684], [-6.1, 1.737, 16.642], [-7.599, 4.297, 16.66], [-3.035, 1.861, 16.598], [-4.54, 4.464, 16.617], [-0.123, 2.017, 16.588], [-1.574, 4.564, 16.589], [-16.752, 6.405, 18.841], [-15.341, 3.943, 18.877], [-13.926, 6.864, 18.876], [-19.561, 6.1, 18.856], [-18.165, 3.599, 18.844], [-22.321, 5.71, 18.908], [-20.946, 3.274, 18.876], [-25.052, 5.167, 18.923], [-23.689, 8.104, 18.902], [-27.819, 4.553, 18.852], [-26.436, 7.516, 18.899], [-16.044, 7.921, 21.244], [-14.649, 5.515, 21.242], [-13.255, 3.126, 21.24], [-18.822, 7.496, 21.241], [-17.432, 5.054, 21.239], [-21.599, 7.062, 21.261], [-20.211, 4.633, 21.25], [-24.386, 6.575, 21.265], [-22.995, 4.171, 21.263], [-27.175, 6.038, 21.243], [-25.781, 3.661, 21.259], [-16.738, 6.533, 23.682], [-15.346, 4.123, 23.682], [-13.955, 7.015, 23.682], [-19.52, 6.051, 23.682], [-18.129, 3.641, 23.682], [-22.303, 5.569, 23.682], [-20.912, 3.159, 23.682], [-25.086, 5.087, 23.682], [-23.695, 7.979, 23.682], [-27.869, 4.605, 23.682], [-26.478, 7.497, 23.682], [-16.042, 7.979, 26.012], [-14.65, 5.569, 26.012], [-13.259, 3.159, 26.012], [-18.825, 7.497, 26.012], [-17.433, 5.087, 26.012], [-21.608, 7.015, 26.012], [-20.216, 4.605, 26.012], [-24.39, 6.533, 26.012], [-22.999, 4.123, 26.012], [-27.173, 6.051, 26.012], [-25.782, 3.641, 26.012]]}, "structure_relaxed_by_DFT": {"cell_angstrom": [[0.0, 5.302, 0.0], [-15.306, 0.0, 0.0], [0.0, 0.0, 31.512]], "elements": ["Ti", "Ti", "Ti", "Ti", "Ti", "Ti", "Ti", "Ti", "Ti", "Ti", "C", "C", "C", "C", "C", "C", "C", "C", "C", "C", "Ti", "Ti", "Ti", "Ti", "Ti", "Ti", "Ti", "Ti", "Ti", "Ti", "Ga", "Ga", "Ga", "Ga", "Ga", "Ga", "Ga", "Ga", "Ga", "Ga", "Ti", "Ti", "Ti", "Ti", "Ti", "Ti", "Ti", "Ti", "Ti", "Ti", "C", "C", "C", "C", "C", "C", "C", "C", "C", "C", "Ti", "Ti", "Ti", "Ti", "Ti", "Ti", "Ti", "Ti", "Ti", "Ti", "Ga", "Ga", "Ga", "Ga", "Ga", "Ga", "Ga", "Ga", "Ga", "Ga", "Ta", "Ta", "Ta", "Ta", "Ta", "Ta", "Ta", "Ta", "Ta", "Ta", "Ta", "Ta", "Ta", "Ta", "Ta", "Ta", "Ta", "Ta", "Ta", "Ta", "Ta", "Ta", "Ta", "Ta", "Ta", "Ta", "Ta", "Ta", "Ta", "Ta", "Ta", "Ta", "Ta", "Ta", "Ta", "Ta", "Ta", "Ta", "Ta", "Ta", "Ta", "Ta", "Ta", "Ta"], "positions_angstrom": [[-10.715, 0.883, 5.5], [-12.245, 3.534, 5.5], [-7.654, 0.883, 5.5], [-9.184, 3.534, 5.5], [-4.592, 0.883, 5.5], [-6.123, 3.534, 5.5], [-1.531, 0.883, 5.5], [-3.062, 3.534, 5.5], [-13.776, 0.883, 5.5], [-0.001, 3.534, 5.5], [-12.246, 5.302, 6.615], [-13.776, 2.651, 6.615], [-9.185, 5.302, 6.615], [-10.715, 2.651, 6.615], [-6.124, 5.302, 6.615], [-7.654, 2.651, 6.615], [-3.062, 5.302, 6.615], [-4.593, 2.651, 6.615], [-0.001, 5.302, 6.615], [-1.532, 2.651, 6.615], [-12.246, 1.767, 7.781], [-13.776, 4.418, 7.781], [-9.185, 1.767, 7.781], [-10.715, 4.418, 7.781], [-6.124, 1.767, 7.781], [-7.654, 4.418, 7.781], [-3.062, 1.767, 7.781], [-4.593, 4.418, 7.781], [-0.001, 1.767, 7.781], [-1.532, 4.418, 7.781], [-10.714, 0.884, 9.956], [-12.245, 3.535, 9.956], [-7.653, 0.884, 9.956], [-9.184, 3.535, 9.956], [-4.592, 0.884, 9.956], [-6.122, 3.535, 9.956], [-1.531, 0.884, 9.956], [-3.061, 3.535, 9.956], [-13.775, 0.884, 9.956], [0.0, 3.535, 9.956], [-12.235, 1.756, 12.16], [-13.763, 4.421, 12.141], [-9.182, 1.74, 12.167], [-10.709, 4.392, 12.171], [-6.121, 1.761, 12.146], [-7.651, 4.4, 12.156], [-3.063, 1.785, 12.127], [-4.592, 4.426, 12.137], [0.004, 1.788, 12.124], [-1.534, 4.442, 12.12], [-12.238, 5.285, 13.304], [-13.774, 2.665, 13.284], [-9.175, 5.268, 13.313], [-10.714, 2.621, 13.32], [-6.114, 5.295, 13.292], [-7.642, 2.626, 13.301], [-3.058, 5.326, 13.269], [-4.587, 2.661, 13.281], [-0.003, 5.328, 13.251], [-1.533, 2.679, 13.256], [-10.703, 0.843, 14.47], [-12.254, 3.517, 14.47], [-7.634, 0.854, 14.453], [-9.163, 3.49, 14.457], [-4.579, 0.898, 14.427], [-6.108, 3.527, 14.44], [-1.526, 0.922, 14.406], [-3.054, 3.565, 14.414], [-13.788, 0.898, 14.407], [-15.322, 3.574, 14.394], [-12.348, 1.481, 16.607], [-14.096, 4.639, 16.596], [-9.159, 1.502, 16.638], [-10.7, 3.991, 16.645], [-6.049, 1.755, 16.612], [-7.634, 4.288, 16.625], [-3.034, 1.874, 16.587], [-4.551, 4.467, 16.603], [-0.129, 2.009, 16.581], [-1.614, 4.589, 16.592], [-16.775, 6.41, 18.834], [-15.37, 3.94, 18.876], [-13.938, 6.86, 18.863], [-19.583, 6.121, 18.85], [-18.193, 3.605, 18.843], [-22.337, 5.732, 18.876], [-20.972, 3.298, 18.871], [-25.055, 5.172, 18.895], [-23.7, 8.116, 18.892], [-27.825, 4.534, 18.844], [-26.435, 7.508, 18.901], [-16.055, 7.917, 21.239], [-14.661, 5.511, 21.234], [-13.267, 3.121, 21.235], [-18.836, 7.498, 21.245], [-17.444, 5.053, 21.234], [-21.608, 7.062, 21.263], [-20.22, 4.637, 21.253], [-24.396, 6.575, 21.262], [-22.997, 4.174, 21.264], [-27.188, 6.036, 21.247], [-25.791, 3.664, 21.26], [-16.736, 6.533, 23.588], [-15.345, 4.122, 23.588], [-13.954, 7.015, 23.588], [-19.519, 6.05, 23.588], [-18.128, 3.64, 23.588], [-22.302, 5.568, 23.588], [-20.911, 3.158, 23.588], [-25.085, 5.086, 23.588], [-23.694, 7.979, 23.588], [-27.868, 4.604, 23.588], [-26.476, 7.497, 23.588], [-16.041, 7.979, 25.918], [-14.649, 5.568, 25.918], [-13.258, 3.158, 25.918], [-18.824, 7.496, 25.918], [-17.432, 5.086, 25.918], [-21.606, 7.014, 25.918], [-20.215, 4.604, 25.918], [-24.389, 6.532, 25.918], [-22.998, 4.122, 25.918], [-27.172, 6.05, 25.918], [-25.781, 3.64, 25.918]]}, "run_times": ["search of a film's placings with PET-MAD (124 atoms): 77 s on 16 vCPUs (AMD EPYC).", "r²SCAN+rVV10 relaxation of a slab, 5 runs (44 to 124 atoms): 33 to 1,076 s each on 16 vCPUs (AMD EPYC, Intel Xeon)."]}